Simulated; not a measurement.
{"material": "ScCu on GaP(001)", "family": "metallic compounds on III–V and II–VI semiconductors", "design": {"semiconductor": "GaP", "face": "(001)", "contact": "ScCu"}, "name": "ScCu on GaP(001)", "semiconductor": "GaP", "semiconductor_face": "(001)", "contact": "ScCu", "contact_structure": "relaxed from COD 1523972", "contact_space_group": "Pm-3m", "spin": "none, so any magnetic order is left out", "terminating_element": null, "segregated_element": null, "method": "Periodic cells of alternating semiconductor and contact, each with two interfaces and its own orientation of the contact, which takes the strain. The learned potential PET-MAD chose each cell's endings and arrangement. Our DFT code then relaxed all but the semiconductor's middle in r²SCAN (PAW, 480 eV). That build's own runs of the bulk crystals set its energies and levels against tables of the crystals' lattices, energies of formation and HSE06 band edges. Those tables and the comparison with measurements were made beforehand, with older builds of our DFT code. The potential searched cell 1 twice, on slabs with 6 and with 12 Å of the contact, and the first structure was kept unless the second was over 0.02 J/m² lower by that potential. A barrier joins r²SCAN's Fermi level to the bulk's HSE06 band edges through the electrostatic potential in that middle, with spin–orbit coupling in the valence edge. It and the interface energy are means of the cell's two interfaces. The interface energy is against the bulk semiconductor and the strained contact, whose strain energy is the learned potential's, at the chemical potentials given, which are in the middle of any range that is left free, and against the pure element for any added atoms. That with no reservoir has each cell at the potentials that favour it least, of those that the two crystals allow. A relaxation has settled once its forces are under 0.12 eV/Å and the next step promises under 0.03 eV, or once they are under 0.35 eV/Å and two steps have gained under 0.03 eV.", "check_against_measurements": {"summary": "This method failed its comparison with measurements on such contacts. Against 47 published barriers of cleanly laid contacts on III–V crystals, nearly all pure metals and two on an antimony-covered face, it was 0.30 eV off (root mean square), and 0.19 eV too low on average. The difference between two contacts on one crystal was 0.22 eV off, which is worse than the 0.17 eV of predicting none, though the difference between two semiconductors under one metal did beat that. These compounds, the ordered alloys and interface energies are unchecked. So these values are this method's, and aren't known to be a real contact's.", "properties": {}}, "notes": ["every interface is clean and at 0 K; the search lets the outer 3 to 4 Å of each crystal mix, which for a reactive metal can take up most or all of the contact, as that may be only 11 Å thick", "the search is short and can miss the lowest arrangement, and the barriers have no image lowering or band bending", "the k-mesh is shifted to leave out the zone's centre, so states at a band's very edge aren't sampled; a negative barrier means that the Fermi level lies in the band, and its size is rough", "VASP supplied the band edges' small steps from the k-mesh to the true extrema, and the spin–orbit shift"], "caution": "Some of these results are doubtful; see the notes after them.", "electron_barrier_eV": 0.83, "hole_barrier_eV": 1.4, "hse06_band_gap_eV": 2.23, "interface_energy_J_per_m2": -1.3, "interface_energy_with_no_reservoir_J_per_m2": -0.77, "values_are": "means over the cells", "cells_without_a_result": 0, "barrier_standard_error_eV": null, "barrier_standard_error_is": null, "chemical_potentials_against_the_elements_eV": {"Ga": -0.53, "P": -0.53, "Sc": -0.29, "Cu": -0.29}, "cells": [{"contact_face": "(110)", "contact_strains_percent": [3.1, -2.8], "area_angstrom2": 89.1, "formula": "Cu32Ga54P61Sc35", "electron_barrier_eV": 0.9, "hole_barrier_eV": 1.33, "interface_energy_J_per_m2": -1.28, "rough_electron_barriers_at_the_semiconductors_upper_and_lower_faces_from_the_field_in_its_middle_eV": null, "k_mesh": [6, 2, 1], "largest_force_eV_per_angstrom": 0.075, "relaxation_settled": true, "thickest_mixed_layer_angstrom": 6.5, "contact_atoms": 67, "contact_atoms_over_3.6_angstrom_from_the_semiconductors": 17, "structure_from_the_learned_potential": {"lattice_angstrom": [[3.854, 3.854, 0.0], [-11.561, 11.561, 0.0], [3.29, -6.491, 38.66]], "species": ["Cu", "Cu", "Cu", "Cu", "P", "Cu", "P", "Cu", "Cu", "Sc", "Sc", "Sc", "Sc", "Ga", "P", "Sc", "Cu", "Ga", "Sc", "Cu", "Ga", "Ga", "Sc", "P", "Sc", "P", "Sc", "P", "Sc", "Cu", "Ga", "Cu", "Ga", "Sc", "Sc", "P", "P", "P", "P", "P", "P", "Ga", "Ga", "Ga", "Ga", "Ga", "Ga", "P", "P", "P", "P", "P", "P", "Ga", "Ga", "Ga", "Ga", "Ga", "Ga", "P", "P", "P", "P", "P", "P", "Ga", "Ga", "Ga", "Ga", "Ga", "Ga", "P", "P", "P", "P", "P", "P", "Ga", "Ga", "Ga", "Ga", "Ga", "Ga", "P", "P", "P", "P", "P", "P", "Ga", "Ga", "Ga", "Ga", "Ga", "Ga", "P", "P", "P", "P", "P", "P", "Ga", "Ga", "Ga", "Ga", "Ga", "Ga", "P", "P", "P", "P", "P", "P", "Ga", "Ga", "Ga", "Ga", "Ga", "Ga", "P", "P", "P", "P", "P", "P", "Ga", "Ga", "Ga", "Ga", "Ga", "Sc", "P", "Sc", "P", "Ga", "P", "Sc", "Sc", "Cu", "Sc", "Cu", "Cu", "P", "P", "P", "Sc", "P", "Sc", "Sc", "Sc", "Sc", "Sc", "Cu", "Cu", "Cu", "Cu", "Cu", "Cu", "Sc", "Sc", "Sc", "Sc", "Sc", "Sc", "Cu", "Cu", "Cu", "Cu", "Cu", "Cu", "Sc", "Sc", "Sc", "Sc", "Sc", "Sc", "Cu", "Cu", "Cu", "Cu", "Cu", "Cu"], "cartesian_positions_angstrom": [[-3.585, 6.043, -17.234], [-8.399, 11.909, -17.882], [-0.473, 2.191, -16.892], [-6.626, 14.021, -17.449], [-3.551, 10.668, -17.166], [0.78, 5.554, -16.736], [-0.556, 7.457, -16.441], [-4.239, 8.757, -15.914], [-8.219, 10.269, -16.151], [-1.791, 4.45, -16.056], [2.283, 3.361, -16.884], [-5.588, 11.59, -15.588], [-5.456, 6.056, -15.429], [-6.582, 8.76, -15.414], [-7.81, 13.001, -15.779], [-10.291, 12.04, -15.548], [-2.598, 7.107, -15.275], [-1.392, 1.397, -14.684], [-0.165, 6.239, -13.943], [0.493, 3.53, -14.798], [-6.001, 7.557, -13.192], [-1.648, 3.681, -13.415], [-4.109, 9.439, -13.119], [-5.816, 11.573, -12.96], [-7.851, 9.81, -13.08], [-1.888, 8.021, -13.241], [-3.592, 5.895, -12.982], [-9.767, 11.597, -13.109], [-7.7, 13.382, -13.096], [0.301, 1.743, -12.754], [-0.346, 3.86, -11.41], [-3.074, 3.761, -11.407], [-3.888, 11.549, -11.338], [-1.925, 7.732, -10.723], [-9.732, 11.589, -10.622], [-3.883, 9.514, -10.265], [-7.798, 9.723, -10.242], [-3.768, 5.757, -10.323], [0.035, 5.812, -10.248], [0.043, 1.884, -10.261], [-7.757, 13.491, -10.337], [-5.83, 9.628, -8.896], [-1.885, 1.92, -8.876], [-5.751, 5.934, -8.847], [-5.886, 13.293, -8.83], [-1.902, 5.66, -8.78], [1.962, 2.143, -8.824], [-1.914, 7.728, -7.546], [-9.649, 11.562, -7.586], [-5.79, 7.758, -7.47], [-1.909, 3.801, -7.451], [-5.802, 11.48, -7.45], [1.949, 3.929, -7.42], [-7.719, 7.704, -6.095], [-7.754, 11.555, -6.129], [-0.004, 7.704, -6.12], [-3.837, 7.717, -6.125], [0.044, 0.007, -6.117], [0.008, 3.857, -6.085], [-7.708, 9.634, -4.769], [-7.708, 13.488, -4.769], [-3.854, 5.781, -4.769], [-3.854, 9.634, -4.769], [-0.0, 1.927, -4.769], [-0.0, 5.781, -4.769], [-5.781, 5.781, -3.406], [-5.781, 9.634, -3.406], [1.927, 5.781, -3.406], [-1.927, 5.781, -3.406], [-9.634, 9.634, -3.406], [1.927, 1.927, -3.406], [-5.781, 7.708, -2.044], [-5.781, 11.561, -2.044], [-1.927, 3.854, -2.044], [-1.927, 7.708, -2.044], [-9.634, 11.561, -2.044], [1.927, 3.854, -2.044], [-0.0, 7.708, -0.681], [-3.854, 7.708, -0.681], [0.0, 0.0, -0.681], [0.0, 3.854, -0.681], [-3.854, 11.561, -0.681], [-7.708, 11.561, -0.681], [-3.854, 5.781, 0.681], [-3.854, 9.634, 0.681], [-0.0, 1.927, 0.681], [-0.0, 5.781, 0.681], [-7.708, 9.634, 0.681], [-7.708, 13.488, 0.681], [1.927, 5.781, 2.044], [-1.927, 5.781, 2.044], [-9.634, 9.634, 2.044], [1.927, 1.927, 2.044], [-5.781, 5.781, 2.044], [-5.781, 9.634, 2.044], [-1.927, 3.854, 3.406], [-1.927, 7.708, 3.406], [-9.634, 11.561, 3.406], [1.927, 3.854, 3.406], [-5.781, 7.708, 3.406], [-5.781, 11.561, 3.406], [0.0, 0.0, 4.769], [0.0, 3.854, 4.769], [-3.854, 11.561, 4.769], [-7.708, 11.561, 4.769], [-0.0, 7.708, 4.769], [-3.854, 7.708, 4.769], [-0.018, 1.927, 6.156], [0.034, 5.776, 6.184], [-7.68, 9.625, 6.123], [-7.757, 13.496, 6.09], [-3.855, 5.781, 6.145], [-3.841, 9.638, 6.124], [-5.823, 13.491, 7.361], [1.915, 2.031, 7.501], [-1.932, 5.676, 7.507], [1.966, 5.767, 7.628], [-5.776, 5.855, 7.486], [-5.745, 9.62, 7.484], [-9.53, 11.554, 8.698], [-2.032, 7.72, 8.752], [-1.772, 3.841, 9.011], [-5.743, 11.594, 8.731], [1.87, 3.814, 9.063], [-5.874, 7.748, 9.006], [-11.389, 11.566, 9.989], [-0.057, 7.588, 9.909], [-7.622, 11.118, 10.0], [-3.835, 8.216, 10.155], [-7.977, 8.357, 10.336], [-1.861, 3.405, 11.777], [-3.822, 5.47, 11.574], [1.881, 3.394, 11.757], [0.093, 1.402, 11.895], [-0.087, 5.47, 11.37], [-7.62, 12.882, 11.779], [-5.766, 7.203, 11.862], [-2.044, 7.464, 12.155], [-4.102, 9.512, 12.191], [-8.481, 10.23, 12.436], [-5.692, 11.56, 12.317], [-9.564, 12.558, 13.239], [-6.122, 9.467, 13.234], [-1.918, 3.423, 14.443], [-2.54, 9.614, 13.96], [-0.263, 1.516, 14.554], [1.971, 3.262, 14.429], [-3.858, 5.107, 14.172], [0.055, 5.195, 14.04], [-7.25, 13.138, 14.435], [-4.549, 8.212, 14.995], [-7.927, 7.943, 14.607], [-6.424, 10.472, 15.272], [-9.006, 10.757, 15.056], [-2.064, 7.039, 14.964], [-6.158, 6.307, 16.174], [2.039, 1.39, 15.919], [-3.695, 3.054, 15.961], [-5.688, 4.123, 17.586], [-1.683, 4.586, 16.982], [-4.63, 10.223, 17.546], [-10.907, 11.003, 17.556], [-7.781, 11.127, 17.4], [1.394, 3.958, 16.924], [-3.755, 6.191, 16.788], [0.446, 6.262, 18.148], [-6.842, 8.611, 17.034], [-9.505, 13.224, 18.259], [-5.554, 12.678, 16.739], [-0.545, 1.987, 17.902], [-1.458, 6.193, 20.103], [-2.236, 2.509, 20.425], [-5.2, 7.252, 18.735], [-7.514, 12.727, 19.934], [-8.272, 8.709, 19.523], [0.807, 1.835, 20.543], [-3.511, 4.77, 19.013], [-0.024, 4.066, 19.19], [-3.62, 9.733, 20.087], [-9.593, 11.006, 20.114], [-6.142, 10.306, 19.707], [2.579, 3.888, 19.334]]}, "structure_relaxed_in_r2scan": {"lattice_angstrom": [[3.854, 3.854, 0.0], [-11.561, 11.561, 0.0], [3.387, -6.541, 38.586]], "species": ["Cu", "Cu", "Cu", "Cu", "P", "Cu", "P", "Cu", "Cu", "Sc", "Sc", "Sc", "Sc", "Ga", "P", "Sc", "Cu", "Ga", "Sc", "Cu", "Ga", "Ga", "Sc", "P", "Sc", "P", "Sc", "P", "Sc", "Cu", "Ga", "Cu", "Ga", "Sc", "Sc", "P", "P", "P", "P", "P", "P", "Ga", "Ga", "Ga", "Ga", "Ga", "Ga", "P", "P", "P", "P", "P", "P", "Ga", "Ga", "Ga", "Ga", "Ga", "Ga", "P", "P", "P", "P", "P", "P", "Ga", "Ga", "Ga", "Ga", "Ga", "Ga", "P", "P", "P", "P", "P", "P", "Ga", "Ga", "Ga", "Ga", "Ga", "Ga", "P", "P", "P", "P", "P", "P", "Ga", "Ga", "Ga", "Ga", "Ga", "Ga", "P", "P", "P", "P", "P", "P", "Ga", "Ga", "Ga", "Ga", "Ga", "Ga", "P", "P", "P", "P", "P", "P", "Ga", "Ga", "Ga", "Ga", "Ga", "Ga", "P", "P", "P", "P", "P", "P", "Ga", "Ga", "Ga", "Ga", "Ga", "Sc", "P", "Sc", "P", "Ga", "P", "Sc", "Sc", "Cu", "Sc", "Cu", "Cu", "P", "P", "P", "Sc", "P", "Sc", "Sc", "Sc", "Sc", "Sc", "Cu", "Cu", "Cu", "Cu", "Cu", "Cu", "Sc", "Sc", "Sc", "Sc", "Sc", "Sc", "Cu", "Cu", "Cu", "Cu", "Cu", "Cu", "Sc", "Sc", "Sc", "Sc", "Sc", "Sc", "Cu", "Cu", "Cu", "Cu", "Cu", "Cu"], "cartesian_positions_angstrom": [[-3.654, 6.08, -17.138], [-8.522, 11.749, -18.033], [-0.488, 2.111, -16.848], [-6.694, 13.941, -17.513], [-3.658, 10.504, -17.13], [0.771, 5.489, -16.661], [-0.567, 7.381, -16.407], [-4.254, 8.546, -15.949], [-8.129, 10.266, -16.247], [-1.801, 4.472, -16.007], [2.226, 3.268, -16.831], [-5.583, 11.581, -15.544], [-5.564, 5.991, -15.414], [-6.557, 8.757, -15.372], [-7.864, 12.849, -15.887], [-10.317, 11.899, -15.572], [-2.549, 7.029, -15.206], [-1.403, 1.284, -14.659], [-0.195, 6.198, -13.797], [0.467, 3.515, -14.751], [-5.965, 7.617, -13.166], [-1.656, 3.624, -13.411], [-4.116, 9.525, -13.118], [-5.848, 11.63, -12.933], [-7.852, 9.841, -13.09], [-1.925, 8.043, -13.256], [-3.65, 5.901, -12.996], [-9.774, 11.632, -13.125], [-7.735, 13.41, -13.129], [0.288, 1.752, -12.745], [-0.323, 3.876, -11.437], [-3.015, 3.791, -11.367], [-3.888, 11.585, -11.316], [-1.943, 7.726, -10.762], [-9.722, 11.592, -10.658], [-3.874, 9.533, -10.26], [-7.786, 9.756, -10.24], [-3.754, 5.759, -10.355], [0.038, 5.834, -10.276], [0.058, 1.898, -10.255], [-7.748, 13.494, -10.359], [-5.817, 9.642, -8.908], [-1.88, 1.921, -8.908], [-5.731, 5.925, -8.864], [-5.882, 13.317, -8.842], [-1.906, 5.67, -8.805], [1.986, 2.141, -8.839], [-1.911, 7.733, -7.552], [-9.646, 11.576, -7.574], [-5.781, 7.763, -7.478], [-1.906, 3.802, -7.466], [-5.793, 11.496, -7.45], [1.937, 3.938, -7.429], [-7.709, 7.705, -6.114], [-7.754, 11.554, -6.144], [-0.005, 7.707, -6.139], [-3.828, 7.716, -6.144], [0.042, 0.01, -6.135], [0.004, 3.854, -6.101], [-7.708, 9.634, -4.769], [-7.708, 13.488, -4.769], [-3.854, 5.781, -4.769], [-3.854, 9.634, -4.769], [0.0, 1.927, -4.769], [0.0, 5.781, -4.769], [-5.781, 5.781, -3.406], [-5.781, 9.634, -3.406], [1.927, 5.781, -3.406], [-1.927, 5.781, -3.406], [-9.634, 9.634, -3.406], [1.927, 1.927, -3.406], [-5.781, 7.708, -2.044], [-5.781, 11.561, -2.044], [-1.927, 3.854, -2.044], [-1.927, 7.708, -2.044], [-9.634, 11.561, -2.044], [1.927, 3.854, -2.044], [0.0, 7.708, -0.681], [-3.854, 7.708, -0.681], [0.0, 0.0, -0.681], [0.0, 3.854, -0.681], [-3.854, 11.561, -0.681], [-7.708, 11.561, -0.681], [-3.854, 5.781, 0.681], [-3.854, 9.634, 0.681], [0.0, 1.927, 0.681], [0.0, 5.781, 0.681], [-7.708, 9.634, 0.681], [-7.708, 13.488, 0.681], [1.927, 5.781, 2.044], [-1.927, 5.781, 2.044], [-9.634, 9.634, 2.044], [1.927, 1.927, 2.044], [-5.781, 5.781, 2.044], [-5.781, 9.634, 2.044], [-1.927, 3.854, 3.406], [-1.927, 7.708, 3.406], [-9.634, 11.561, 3.406], [1.927, 3.854, 3.406], [-5.781, 7.708, 3.406], [-5.781, 11.561, 3.406], [0.0, 0.0, 4.769], [0.0, 3.854, 4.769], [-3.854, 11.561, 4.769], [-7.708, 11.561, 4.769], [0.0, 7.708, 4.769], [-3.854, 7.708, 4.769], [-0.023, 1.927, 6.148], [0.025, 5.772, 6.171], [-7.689, 9.628, 6.114], [-7.767, 13.493, 6.095], [-3.86, 5.787, 6.136], [-3.845, 9.637, 6.122], [-5.828, 13.48, 7.369], [1.896, 2.023, 7.525], [-1.938, 5.674, 7.506], [1.956, 5.759, 7.625], [-5.784, 5.862, 7.504], [-5.755, 9.627, 7.49], [-9.567, 11.539, 8.709], [-2.031, 7.721, 8.737], [-1.79, 3.838, 8.975], [-5.741, 11.592, 8.749], [1.879, 3.822, 9.051], [-5.89, 7.767, 9.002], [-11.397, 11.487, 10.07], [-0.056, 7.578, 9.91], [-7.652, 11.177, 9.992], [-3.833, 8.202, 10.134], [-7.969, 8.352, 10.355], [-1.861, 3.547, 11.794], [-3.793, 5.559, 11.509], [1.826, 3.509, 11.781], [0.066, 1.493, 11.863], [-0.059, 5.608, 11.543], [-7.63, 12.935, 11.755], [-5.708, 7.264, 11.899], [-2.006, 7.548, 12.166], [-4.094, 9.598, 12.144], [-8.452, 10.29, 12.474], [-5.714, 11.631, 12.307], [-9.575, 12.627, 13.19], [-6.092, 9.536, 13.226], [-1.959, 3.51, 14.478], [-2.533, 9.637, 13.899], [-0.308, 1.585, 14.489], [1.95, 3.303, 14.433], [-3.798, 5.262, 14.125], [0.014, 5.313, 14.182], [-7.235, 13.148, 14.447], [-4.583, 8.281, 15.055], [-7.902, 7.964, 14.58], [-6.383, 10.52, 15.252], [-9.003, 10.79, 15.024], [-2.13, 7.273, 15.022], [-6.16, 6.217, 16.118], [1.986, 1.404, 15.861], [-3.807, 3.324, 16.047], [-5.846, 4.128, 17.776], [-1.563, 4.485, 16.983], [-4.623, 10.255, 17.507], [-10.834, 11.02, 17.535], [-7.732, 11.12, 17.363], [1.503, 3.969, 16.931], [-3.747, 6.061, 16.749], [0.393, 6.157, 18.086], [-6.809, 8.596, 16.989], [-9.328, 13.217, 18.202], [-5.511, 12.712, 16.676], [-0.395, 1.928, 17.852], [-1.459, 5.934, 20.086], [-2.202, 2.334, 20.348], [-5.208, 7.245, 18.661], [-7.414, 12.671, 19.922], [-8.216, 8.653, 19.486], [0.9, 1.723, 20.48], [-3.478, 4.701, 18.842], [0.076, 3.969, 19.169], [-3.605, 9.629, 19.995], [-9.474, 10.939, 20.148], [-6.093, 10.219, 19.7], [2.709, 3.824, 19.316]]}}, {"contact_face": "(100)", "contact_strains_percent": [6.5, 6.5], "area_angstrom2": 59.4, "formula": "Cu20Ga36P42Sc26", "electron_barrier_eV": 0.86, "hole_barrier_eV": 1.38, "interface_energy_J_per_m2": -1.59, "k_mesh": [4, 4, 1], "largest_force_eV_per_angstrom": 0.069, "relaxation_settled": true, "thickest_mixed_layer_angstrom": 6.0, "contact_atoms": 46, "contact_atoms_over_3.6_angstrom_from_the_semiconductors": 16, "structure_from_the_learned_potential": {"lattice_angstrom": [[7.707, 0.0, 0.0], [0.0, 7.707, 0.0], [1.751, 0.783, 40.078]], "species": ["Sc", "Sc", "Sc", "Sc", "Sc", "Cu", "P", "Cu", "Cu", "P", "P", "Sc", "Cu", "Sc", "Cu", "Sc", "P", "P", "Sc", "Ga", "Sc", "Ga", "Ga", "Ga", "Sc", "P", "P", "P", "P", "Ga", "Ga", "Ga", "Ga", "P", "P", "P", "P", "Ga", "Ga", "Ga", "Ga", "P", "P", "P", "P", "Ga", "Ga", "Ga", "Ga", "P", "P", "P", "P", "Ga", "Ga", "Ga", "Ga", "P", "P", "P", "P", "Ga", "Ga", "Ga", "Ga", "P", "P", "P", "P", "Ga", "Ga", "Ga", "Ga", "P", "P", "P", "P", "Ga", "Ga", "Ga", "Ga", "P", "P", "P", "P", "Ga", "Ga", "Ga", "Ga", "Sc", "P", "P", "Sc", "Sc", "Sc", "Sc", "P", "Cu", "P", "P", "Cu", "Cu", "Cu", "Cu", "Sc", "Sc", "Sc", "Sc", "Sc", "Cu", "Cu", "Cu", "Cu", "Cu", "Sc", "Sc", "Sc", "Sc", "Sc", "Cu", "Cu", "Cu", "Cu", "Cu"], "cartesian_positions_angstrom": [[3.606, 5.114, -18.126], [5.27, 1.975, -17.882], [6.909, 6.609, -17.636], [2.324, 0.453, -17.676], [0.689, 3.626, -17.413], [5.691, 4.397, -16.819], [7.634, 1.244, -16.749], [1.761, 5.782, -16.261], [3.429, 3.604, -15.862], [3.906, 1.285, -15.737], [7.318, 5.161, -15.371], [4.374, 6.38, -15.207], [1.628, 1.806, -15.257], [6.231, 2.614, -14.816], [1.767, 7.14, -14.149], [1.558, 4.263, -13.861], [4.228, 4.125, -13.61], [6.094, 0.493, -13.252], [3.568, 1.522, -13.13], [0.654, 1.406, -13.035], [6.509, 5.646, -12.939], [3.361, 6.366, -12.526], [7.384, 3.619, -11.504], [4.805, 3.804, -11.263], [5.816, 0.049, -10.728], [7.66, 5.811, -10.37], [3.901, 5.766, -10.238], [0.021, 1.766, -10.181], [3.896, 1.826, -10.326], [1.891, 5.82, -8.956], [1.973, 1.909, -8.885], [5.814, 2.017, -8.751], [5.903, 5.71, -8.77], [1.918, 3.873, -7.571], [5.778, 0.0, -7.472], [1.945, 7.7, -7.524], [5.761, 3.866, -7.398], [3.78, 3.863, -6.11], [3.834, -0.01, -6.119], [0.05, 3.852, -6.111], [0.03, 0.004, -6.127], [3.854, 5.781, -4.769], [3.854, 1.927, -4.769], [0.0, 5.781, -4.769], [0.0, 1.927, -4.769], [5.781, 1.927, -3.406], [5.781, 5.781, -3.406], [1.927, 1.927, -3.406], [1.927, 5.781, -3.406], [5.781, 3.854, -2.044], [5.781, 0.0, -2.044], [1.927, 3.854, -2.044], [1.927, 0.0, -2.044], [0.0, 0.0, -0.681], [0.0, 3.854, -0.681], [3.854, 0.0, -0.681], [3.854, 3.854, -0.681], [0.0, 1.927, 0.681], [0.0, 5.781, 0.681], [3.854, 1.927, 0.681], [3.854, 5.781, 0.681], [1.927, 5.781, 2.044], [1.927, 1.927, 2.044], [5.781, 5.781, 2.044], [5.781, 1.927, 2.044], [1.927, 0.0, 3.406], [1.927, 3.854, 3.406], [5.781, 0.0, 3.406], [5.781, 3.854, 3.406], [3.854, 3.854, 4.769], [3.854, 0.0, 4.769], [7.708, 3.854, 4.769], [7.708, 0.0, 4.769], [3.892, 5.766, 6.157], [3.851, 1.933, 6.108], [7.676, 5.789, 6.165], [7.701, 1.922, 6.13], [1.937, 5.794, 7.435], [1.935, 1.872, 7.448], [5.765, 1.957, 7.462], [5.78, 5.802, 7.605], [5.631, 0.105, 8.858], [1.988, 3.821, 8.823], [5.905, 3.818, 8.955], [1.974, 7.668, 8.94], [7.61, 0.542, 9.981], [3.916, 3.266, 10.116], [0.198, 3.094, 10.266], [3.889, 0.586, 10.527], [1.65, 5.677, 10.808], [7.218, 6.738, 11.862], [3.868, 4.997, 11.965], [6.4, 4.298, 12.118], [3.154, 2.578, 12.801], [0.17, 1.345, 12.812], [4.85, 7.234, 13.042], [5.562, 2.194, 13.637], [2.548, 5.674, 13.815], [0.942, 3.946, 13.877], [2.438, 0.304, 13.963], [7.105, 5.95, 14.194], [4.732, 4.417, 14.27], [6.611, 0.7, 15.157], [1.317, 1.983, 15.189], [6.841, 3.471, 15.745], [4.062, 1.515, 15.857], [2.427, 4.281, 16.196], [1.059, 7.273, 16.151], [5.234, 6.193, 16.201], [1.825, 2.013, 17.654], [6.36, 0.552, 17.66], [3.046, 6.483, 17.912], [0.37, 5.184, 17.873], [4.642, 3.574, 17.739], [7.162, 2.815, 18.994], [3.998, 1.145, 19.113], [0.866, 7.466, 19.298], [5.636, 5.806, 19.059], [2.527, 4.307, 19.411], [1.729, 1.936, 20.814], [6.26, 0.629, 20.525], [3.068, 6.77, 20.808], [0.153, 5.097, 20.703], [4.903, 3.36, 20.513]]}, "structure_relaxed_in_r2scan": {"lattice_angstrom": [[7.707, 0.0, 0.0], [0.0, 7.707, 0.0], [1.737, 0.787, 40.091]], "species": ["Sc", "Sc", "Sc", "Sc", "Sc", "Cu", "P", "Cu", "Cu", "P", "P", "Sc", "Cu", "Sc", "Cu", "Sc", "P", "P", "Sc", "Ga", "Sc", "Ga", "Ga", "Ga", "Sc", "P", "P", "P", "P", "Ga", "Ga", "Ga", "Ga", "P", "P", "P", "P", "Ga", "Ga", "Ga", "Ga", "P", "P", "P", "P", "Ga", "Ga", "Ga", "Ga", "P", "P", "P", "P", "Ga", "Ga", "Ga", "Ga", "P", "P", "P", "P", "Ga", "Ga", "Ga", "Ga", "P", "P", "P", "P", "Ga", "Ga", "Ga", "Ga", "P", "P", "P", "P", "Ga", "Ga", "Ga", "Ga", "P", "P", "P", "P", "Ga", "Ga", "Ga", "Ga", "Sc", "P", "P", "Sc", "Sc", "Sc", "Sc", "P", "Cu", "P", "P", "Cu", "Cu", "Cu", "Cu", "Sc", "Sc", "Sc", "Sc", "Sc", "Cu", "Cu", "Cu", "Cu", "Cu", "Sc", "Sc", "Sc", "Sc", "Sc", "Cu", "Cu", "Cu", "Cu", "Cu"], "cartesian_positions_angstrom": [[3.62, 5.077, -18.131], [5.295, 1.979, -17.897], [6.904, 6.586, -17.662], [2.324, 0.362, -17.697], [0.685, 3.6, -17.44], [5.732, 4.383, -16.843], [7.654, 1.221, -16.798], [1.801, 5.728, -16.284], [3.475, 3.593, -15.888], [3.905, 1.295, -15.776], [7.362, 5.146, -15.407], [4.36, 6.393, -15.229], [1.652, 1.845, -15.362], [6.269, 2.571, -14.862], [1.773, 7.133, -14.196], [1.613, 4.255, -13.882], [4.29, 4.128, -13.659], [6.197, 0.502, -13.255], [3.649, 1.501, -13.155], [0.751, 1.44, -13.135], [6.583, 5.667, -12.996], [3.314, 6.365, -12.534], [7.441, 3.614, -11.548], [4.808, 3.858, -11.307], [5.779, 0.025, -10.752], [7.604, 5.821, -10.347], [3.867, 5.781, -10.243], [-0.005, 1.764, -10.185], [3.902, 1.87, -10.347], [1.854, 5.815, -8.971], [1.961, 1.922, -8.917], [5.807, 2.007, -8.758], [5.85, 5.72, -8.759], [1.906, 3.874, -7.564], [5.762, 0.007, -7.457], [1.93, 7.706, -7.529], [5.75, 3.864, -7.394], [3.776, 3.862, -6.123], [3.823, -0.008, -6.131], [0.037, 3.849, -6.127], [0.019, 0.006, -6.145], [3.854, 5.781, -4.769], [3.854, 1.927, -4.769], [0.0, 5.781, -4.769], [0.0, 1.927, -4.769], [5.781, 1.927, -3.406], [5.781, 5.781, -3.406], [1.927, 1.927, -3.406], [1.927, 5.781, -3.406], [5.781, 3.854, -2.044], [5.781, 0.0, -2.044], [1.927, 3.854, -2.044], [1.927, 0.0, -2.044], [0.0, 0.0, -0.681], [0.0, 3.854, -0.681], [3.854, 0.0, -0.681], [3.854, 3.854, -0.681], [0.0, 1.927, 0.681], [0.0, 5.781, 0.681], [3.854, 1.927, 0.681], [3.854, 5.781, 0.681], [1.927, 5.781, 2.044], [1.927, 1.927, 2.044], [5.781, 5.781, 2.044], [5.781, 1.927, 2.044], [1.927, 0.0, 3.406], [1.927, 3.854, 3.406], [5.781, 0.0, 3.406], [5.781, 3.854, 3.406], [3.854, 3.854, 4.769], [3.854, 0.0, 4.769], [7.708, 3.854, 4.769], [7.708, 0.0, 4.769], [3.885, 5.768, 6.156], [3.846, 1.928, 6.101], [7.683, 5.792, 6.162], [7.712, 1.924, 6.121], [1.934, 5.788, 7.475], [1.936, 1.863, 7.471], [5.767, 1.95, 7.446], [5.781, 5.79, 7.61], [5.648, 0.095, 8.841], [1.954, 3.814, 8.841], [5.901, 3.801, 8.924], [2.019, 7.668, 8.966], [7.629, 0.516, 9.982], [3.912, 3.293, 10.112], [0.165, 3.073, 10.274], [3.935, 0.591, 10.541], [1.632, 5.658, 10.925], [7.184, 6.738, 11.865], [3.892, 5.017, 11.952], [6.395, 4.285, 12.173], [3.129, 2.623, 12.807], [0.15, 1.337, 12.856], [4.845, 7.267, 13.092], [5.54, 2.197, 13.668], [2.58, 5.678, 13.83], [0.963, 3.94, 13.871], [2.402, 0.329, 13.894], [7.102, 5.991, 14.19], [4.72, 4.417, 14.306], [6.568, 0.705, 15.169], [1.354, 1.994, 15.192], [6.86, 3.481, 15.726], [4.035, 1.499, 15.856], [2.469, 4.274, 16.192], [1.069, 7.258, 16.089], [5.257, 6.193, 16.171], [1.81, 2.017, 17.65], [6.333, 0.609, 17.644], [3.058, 6.486, 17.91], [0.402, 5.196, 17.89], [4.668, 3.542, 17.741], [7.158, 2.842, 19.013], [3.983, 1.142, 19.111], [0.844, 7.483, 19.281], [5.645, 5.785, 19.061], [2.538, 4.303, 19.397], [1.745, 1.918, 20.812], [6.251, 0.612, 20.511], [3.044, 6.764, 20.781], [0.179, 5.115, 20.704], [4.897, 3.342, 20.476]]}}, {"contact_face": "(110)", "contact_strains_percent": [4.8, -4.3], "area_angstrom2": 74.3, "formula": "Cu25Ga44P50Sc32", "electron_barrier_eV": 0.68, "hole_barrier_eV": 1.55, "interface_energy_J_per_m2": -1.24, "rough_electron_barriers_at_the_semiconductors_upper_and_lower_faces_from_the_field_in_its_middle_eV": null, "k_mesh": [6, 2, 1], "largest_force_eV_per_angstrom": 0.077, "relaxation_settled": true, "thickest_mixed_layer_angstrom": 6.0, "contact_atoms": 57, "contact_atoms_over_3.6_angstrom_from_the_semiconductors": 16, "structure_from_the_learned_potential": {"lattice_angstrom": [[3.854, 3.854, 0.0], [-11.561, 7.707, 0.0], [-3.431, 3.687, 38.547]], "species": ["Cu", "Cu", "Cu", "Cu", "Sc", "Sc", "Cu", "Sc", "Sc", "P", "Sc", "P", "P", "Sc", "Sc", "P", "Cu", "Sc", "Ga", "Sc", "P", "Cu", "Ga", "Sc", "Ga", "Ga", "Sc", "Ga", "P", "P", "P", "P", "P", "Ga", "Ga", "Ga", "Ga", "Ga", "P", "P", "P", "P", "P", "Ga", "Ga", "Ga", "Ga", "Ga", "P", "P", "P", "P", "P", "Ga", "Ga", "Ga", "Ga", "Ga", "P", "P", "P", "P", "P", "Ga", "Ga", "Ga", "Ga", "Ga", "P", "P", "P", "P", "P", "Ga", "Ga", "Ga", "Ga", "Ga", "P", "P", "P", "P", "P", "Ga", "Ga", "Ga", "Ga", "Ga", "P", "P", "P", "P", "P", "Ga", "Ga", "Ga", "Ga", "Ga", "P", "P", "P", "P", "P", "Sc", "Ga", "Ga", "Ga", "P", "P", "Sc", "Sc", "P", "Sc", "Ga", "Sc", "Sc", "Cu", "P", "Cu", "Cu", "Sc", "P", "Sc", "Cu", "Sc", "Cu", "Sc", "Sc", "Cu", "Cu", "Cu", "Sc", "Sc", "Sc", "Sc", "Sc", "Cu", "Cu", "Cu", "Cu", "Cu", "Sc", "Sc", "Sc", "Sc", "Sc", "Cu", "Cu", "Cu", "Cu", "Cu"], "cartesian_positions_angstrom": [[-5.268, 6.117, -17.334], [-6.739, 8.032, -16.909], [-0.113, 6.175, -16.607], [-10.418, 8.76, -16.726], [0.967, 3.684, -16.232], [-2.343, 4.556, -16.304], [-1.197, 1.988, -16.404], [-8.165, 5.511, -16.386], [-7.465, 10.307, -15.567], [-3.764, 6.719, -15.563], [-5.303, 4.352, -15.327], [-8.742, 7.947, -15.487], [-1.02, 3.445, -14.421], [-6.284, 7.441, -14.235], [0.731, 5.658, -13.957], [2.444, 3.637, -13.754], [-3.689, 8.394, -13.89], [0.672, 1.588, -13.552], [-9.061, 6.418, -13.537], [-2.898, 5.639, -13.222], [-4.721, 3.511, -13.013], [-7.462, 10.177, -12.662], [-0.718, 4.099, -11.883], [-6.048, 5.273, -11.834], [-4.712, 7.737, -11.774], [-7.563, 7.692, -11.691], [2.011, 3.884, -11.177], [-3.179, 3.735, -11.195], [-0.017, 1.974, -10.582], [-7.775, 9.679, -10.395], [-3.864, 5.856, -10.25], [-7.89, 5.744, -10.174], [0.143, 5.694, -10.04], [-9.699, 9.568, -8.962], [-5.965, 9.658, -8.858], [-1.888, 5.811, -8.791], [-5.852, 5.765, -8.808], [-1.769, 1.964, -8.752], [-9.681, 7.722, -7.522], [1.979, 3.801, -7.528], [-5.831, 7.723, -7.517], [-1.879, 3.878, -7.454], [-5.78, 3.863, -7.454], [-7.706, 11.552, -6.103], [-3.888, 7.71, -6.121], [-7.736, 7.71, -6.125], [0.054, 3.866, -6.113], [-3.838, 3.85, -6.102], [0.0, 1.927, -4.769], [-7.708, 5.781, -4.769], [-7.708, 9.634, -4.769], [0.0, 5.781, -4.769], [-3.854, 5.781, -4.769], [-5.781, 9.634, -3.406], [-1.927, 5.781, -3.406], [-5.781, 5.781, -3.406], [1.927, 1.927, -3.406], [-1.927, 1.927, -3.406], [-9.634, 7.708, -2.044], [-1.927, 7.708, -2.044], [-5.781, 7.708, -2.044], [1.927, 3.854, -2.044], [-1.927, 3.854, -2.044], [-3.854, 7.708, -0.681], [0.0, 3.854, -0.681], [-3.854, 3.854, -0.681], [-7.708, 7.708, -0.681], [3.854, 3.854, -0.681], [-7.708, 5.781, 0.681], [0.0, 5.781, 0.681], [-3.854, 5.781, 0.681], [-7.708, 9.634, 0.681], [0.0, 1.927, 0.681], [-1.927, 5.781, 2.044], [-9.634, 9.634, 2.044], [-1.927, 1.927, 2.044], [-5.781, 5.781, 2.044], [-5.781, 9.634, 2.044], [-1.927, 7.708, 3.406], [1.927, 3.854, 3.406], [-1.927, 3.854, 3.406], [-5.781, 7.708, 3.406], [-9.634, 7.708, 3.406], [0.0, 3.854, 4.769], [-7.708, 7.708, 4.769], [3.854, 3.854, 4.769], [-3.854, 3.854, 4.769], [-3.854, 7.708, 4.769], [0.036, 5.803, 6.147], [-7.721, 9.629, 6.137], [-0.021, 1.932, 6.154], [-3.822, 5.766, 6.194], [-7.751, 5.774, 6.08], [-5.788, 9.587, 7.463], [-9.646, 9.594, 7.476], [-5.898, 5.73, 7.423], [-1.924, 2.053, 7.546], [-1.789, 5.849, 7.558], [1.861, 3.869, 8.774], [-5.615, 7.668, 8.78], [-9.541, 7.646, 8.86], [-1.996, 3.919, 9.062], [-5.791, 3.918, 9.039], [-3.896, 5.814, 9.502], [-7.757, 11.546, 9.981], [-7.419, 7.284, 10.111], [0.042, 4.118, 10.23], [-0.074, 1.821, 11.54], [-7.672, 9.548, 11.465], [-6.398, 4.404, 11.609], [-9.452, 7.444, 11.815], [-4.102, 5.926, 12.068], [1.918, 3.699, 12.477], [-0.171, 5.645, 12.342], [-2.061, 3.698, 12.058], [-6.025, 7.856, 12.7], [-4.468, 3.989, 13.35], [-7.936, 5.744, 13.283], [0.645, 0.949, 13.518], [-8.297, 9.462, 13.701], [-2.954, 6.345, 14.502], [-2.36, 3.888, 15.284], [0.199, 5.165, 15.024], [-1.047, 2.286, 14.414], [-9.23, 7.15, 15.139], [-4.677, 8.34, 15.307], [-6.231, 6.055, 15.253], [3.208, 3.717, 15.741], [-7.209, 8.846, 15.752], [1.268, 2.126, 15.43], [-4.672, 3.836, 15.66], [-5.719, 8.179, 17.723], [-2.697, 7.921, 17.425], [-9.09, 9.065, 17.853], [-0.642, 2.627, 17.195], [-3.519, 3.268, 17.917], [-7.941, 6.55, 17.636], [-4.338, 5.82, 17.157], [-10.549, 6.76, 17.671], [1.168, 4.424, 17.493], [-1.657, 5.345, 17.112], [-6.093, 5.889, 19.789], [-3.08, 5.956, 19.617], [-9.495, 6.917, 20.247], [2.951, 4.098, 19.317], [-0.383, 4.68, 19.808], [-4.408, 8.239, 20.042], [-4.289, 3.624, 20.544], [-7.187, 8.394, 19.893], [0.789, 2.324, 19.717], [-2.025, 2.49, 20.257]]}, "structure_relaxed_in_r2scan": {"lattice_angstrom": [[3.854, 3.854, 0.0], [-11.561, 7.707, 0.0], [-3.448, 3.81, 38.536]], "species": ["Cu", "Cu", "Cu", "Cu", "Sc", "Sc", "Cu", "Sc", "Sc", "P", "Sc", "P", "P", "Sc", "Sc", "P", "Cu", "Sc", "Ga", "Sc", "P", "Cu", "Ga", "Sc", "Ga", "Ga", "Sc", "Ga", "P", "P", "P", "P", "P", "Ga", "Ga", "Ga", "Ga", "Ga", "P", "P", "P", "P", "P", "Ga", "Ga", "Ga", "Ga", "Ga", "P", "P", "P", "P", "P", "Ga", "Ga", "Ga", "Ga", "Ga", "P", "P", "P", "P", "P", "Ga", "Ga", "Ga", "Ga", "Ga", "P", "P", "P", "P", "P", "Ga", "Ga", "Ga", "Ga", "Ga", "P", "P", "P", "P", "P", "Ga", "Ga", "Ga", "Ga", "Ga", "P", "P", "P", "P", "P", "Ga", "Ga", "Ga", "Ga", "Ga", "P", "P", "P", "P", "P", "Sc", "Ga", "Ga", "Ga", "P", "P", "Sc", "Sc", "P", "Sc", "Ga", "Sc", "Sc", "Cu", "P", "Cu", "Cu", "Sc", "P", "Sc", "Cu", "Sc", "Cu", "Sc", "Sc", "Cu", "Cu", "Cu", "Sc", "Sc", "Sc", "Sc", "Sc", "Cu", "Cu", "Cu", "Cu", "Cu", "Sc", "Sc", "Sc", "Sc", "Sc", "Cu", "Cu", "Cu", "Cu", "Cu"], "cartesian_positions_angstrom": [[-5.233, 6.157, -17.296], [-6.727, 8.06, -16.908], [-0.145, 6.201, -16.556], [-10.486, 8.752, -16.748], [0.891, 3.708, -16.288], [-2.382, 4.567, -16.295], [-1.266, 1.996, -16.389], [-8.183, 5.53, -16.399], [-7.575, 10.337, -15.613], [-3.73, 6.767, -15.572], [-5.298, 4.417, -15.266], [-8.799, 7.962, -15.499], [-0.994, 3.458, -14.42], [-6.332, 7.461, -14.258], [0.775, 5.653, -13.975], [2.48, 3.625, -13.711], [-3.735, 8.443, -13.924], [0.71, 1.574, -13.611], [-9.12, 6.422, -13.585], [-2.848, 5.648, -13.258], [-4.664, 3.472, -13.0], [-7.481, 10.108, -12.654], [-0.7, 4.102, -11.85], [-6.014, 5.236, -11.9], [-4.659, 7.696, -11.804], [-7.578, 7.659, -11.696], [2.036, 3.925, -11.164], [-3.171, 3.744, -11.186], [-0.018, 1.996, -10.576], [-7.786, 9.666, -10.391], [-3.878, 5.858, -10.238], [-7.866, 5.73, -10.195], [0.146, 5.709, -10.0], [-9.706, 9.555, -8.985], [-5.957, 9.648, -8.895], [-1.896, 5.827, -8.811], [-5.86, 5.758, -8.833], [-1.754, 1.954, -8.75], [-9.678, 7.71, -7.527], [1.972, 3.789, -7.524], [-5.83, 7.718, -7.522], [-1.883, 3.887, -7.457], [-5.788, 3.87, -7.446], [-7.709, 11.548, -6.124], [-3.895, 7.711, -6.136], [-7.735, 7.709, -6.145], [0.053, 3.868, -6.129], [-3.84, 3.849, -6.12], [0.0, 1.927, -4.769], [-7.708, 5.781, -4.769], [-7.708, 9.634, -4.769], [0.0, 5.781, -4.769], [-3.854, 5.781, -4.769], [-5.781, 9.634, -3.406], [-1.927, 5.781, -3.406], [-5.781, 5.781, -3.406], [1.927, 1.927, -3.406], [-1.927, 1.927, -3.406], [-9.634, 7.708, -2.044], [-1.927, 7.708, -2.044], [-5.781, 7.708, -2.044], [1.927, 3.854, -2.044], [-1.927, 3.854, -2.044], [-3.854, 7.708, -0.681], [0.0, 3.854, -0.681], [-3.854, 3.854, -0.681], [-7.708, 7.708, -0.681], [3.854, 3.854, -0.681], [-7.708, 5.781, 0.681], [0.0, 5.781, 0.681], [-3.854, 5.781, 0.681], [-7.708, 9.634, 0.681], [0.0, 1.927, 0.681], [-1.927, 5.781, 2.044], [-9.634, 9.634, 2.044], [-1.927, 1.927, 2.044], [-5.781, 5.781, 2.044], [-5.781, 9.634, 2.044], [-1.927, 7.708, 3.406], [1.927, 3.854, 3.406], [-1.927, 3.854, 3.406], [-5.781, 7.708, 3.406], [-9.634, 7.708, 3.406], [0.0, 3.854, 4.769], [-7.708, 7.708, 4.769], [3.854, 3.854, 4.769], [-3.854, 3.854, 4.769], [-3.854, 7.708, 4.769], [0.019, 5.795, 6.137], [-7.717, 9.622, 6.123], [-0.031, 1.925, 6.126], [-3.852, 5.766, 6.19], [-7.761, 5.772, 6.075], [-5.791, 9.541, 7.478], [-9.659, 9.573, 7.457], [-5.923, 5.711, 7.464], [-1.931, 2.017, 7.533], [-1.823, 5.861, 7.56], [1.85, 3.833, 8.746], [-5.659, 7.646, 8.839], [-9.577, 7.625, 8.807], [-1.983, 3.891, 9.01], [-5.838, 3.89, 9.06], [-3.942, 5.752, 9.536], [-7.772, 11.459, 9.962], [-7.545, 7.298, 10.102], [0.046, 4.111, 10.242], [-0.139, 1.707, 11.517], [-7.736, 9.52, 11.432], [-6.386, 4.227, 11.662], [-9.597, 7.56, 11.894], [-4.064, 5.779, 12.085], [1.72, 3.44, 12.52], [-0.391, 5.393, 12.455], [-2.232, 3.376, 11.764], [-6.036, 7.762, 12.554], [-4.442, 3.813, 13.328], [-7.981, 5.754, 13.195], [0.112, 0.866, 13.607], [-7.799, 9.895, 13.689], [-2.923, 6.189, 14.524], [-2.139, 3.957, 15.568], [0.558, 5.471, 15.079], [-0.535, 3.176, 14.143], [-9.302, 7.069, 15.166], [-4.724, 8.229, 15.076], [-6.267, 6.015, 15.198], [3.155, 3.683, 15.902], [-7.292, 8.77, 15.745], [1.495, 1.967, 15.159], [-4.59, 3.9, 15.66], [-5.588, 8.252, 17.642], [-2.494, 8.006, 17.505], [-9.056, 9.056, 17.857], [-0.352, 2.671, 17.051], [-3.3, 3.46, 17.956], [-7.874, 6.682, 17.597], [-4.209, 5.947, 17.04], [-10.543, 6.753, 17.751], [1.176, 4.686, 17.589], [-1.435, 5.519, 17.172], [-6.205, 6.056, 19.822], [-3.16, 6.09, 19.614], [-9.473, 7.072, 20.296], [2.966, 4.211, 19.289], [-0.417, 4.804, 19.814], [-4.468, 8.325, 20.096], [-4.361, 3.754, 20.497], [-7.161, 8.6, 19.819], [0.832, 2.447, 19.721], [-2.041, 2.603, 20.284]]}}, {"contact_face": "(110)", "contact_strains_percent": [3.1, -2.8], "area_angstrom2": 89.1, "formula": "Cu33Ga54P61Sc39", "electron_barrier_eV": 0.89, "hole_barrier_eV": 1.34, "interface_energy_J_per_m2": -1.1, "k_mesh": [4, 2, 1], "largest_force_eV_per_angstrom": 0.073, "relaxation_settled": true, "thickest_mixed_layer_angstrom": 4.2, "contact_atoms": 72, "contact_atoms_over_3.6_angstrom_from_the_semiconductors": 28, "structure_from_the_learned_potential": {"lattice_angstrom": [[7.707, 0.0, 0.0], [0.0, 11.561, 0.0], [-1.227, -2.095, 39.488]], "species": ["Cu", "Cu", "Cu", "Cu", "Cu", "Sc", "Cu", "Sc", "Sc", "Sc", "Sc", "Sc", "Cu", "Cu", "P", "Cu", "P", "Sc", "Sc", "Sc", "P", "Ga", "Cu", "P", "Sc", "Sc", "P", "P", "Ga", "Ga", "Sc", "Sc", "Ga", "Ga", "Ga", "Sc", "P", "P", "P", "P", "P", "P", "Ga", "Ga", "Ga", "Ga", "Ga", "Ga", "P", "P", "P", "P", "P", "P", "Ga", "Ga", "Ga", "Ga", "Ga", "Ga", "P", "P", "P", "P", "P", "P", "Ga", "Ga", "Ga", "Ga", "Ga", "Ga", "P", "P", "P", "P", "P", "P", "Ga", "Ga", "Ga", "Ga", "Ga", "Ga", "P", "P", "P", "P", "P", "P", "Ga", "Ga", "Ga", "Ga", "Ga", "Ga", "P", "P", "P", "P", "P", "P", "Ga", "Ga", "Ga", "Ga", "Ga", "Ga", "P", "P", "P", "P", "P", "P", "Ga", "Ga", "Ga", "Ga", "Ga", "Ga", "P", "P", "P", "P", "P", "P", "Ga", "Ga", "Ga", "Ga", "Ga", "Ga", "Sc", "Sc", "P", "P", "Cu", "Sc", "Cu", "Sc", "Cu", "Cu", "Sc", "Sc", "Sc", "P", "P", "P", "P", "Cu", "P", "Sc", "Sc", "Sc", "Cu", "Cu", "Sc", "Cu", "Sc", "Sc", "Cu", "Cu", "Cu", "Sc", "Sc", "Sc", "Sc", "Sc", "Sc", "Cu", "Cu", "Cu", "Cu", "Cu", "Cu", "Sc", "Sc", "Sc", "Sc", "Sc", "Sc", "Cu", "Cu", "Cu", "Cu", "Cu", "Cu"], "cartesian_positions_angstrom": [[4.037, 5.021, -17.37], [6.496, 3.371, -17.441], [6.589, 9.048, -17.205], [4.155, 10.575, -17.183], [1.314, 6.858, -17.188], [1.422, 4.131, -17.133], [1.526, 1.384, -17.135], [6.65, 0.424, -17.095], [1.457, 10.046, -16.817], [3.805, 7.887, -16.908], [4.118, 2.312, -16.791], [6.402, 6.164, -16.629], [3.171, 0.222, -15.326], [0.477, 8.031, -15.215], [0.692, 5.67, -15.079], [2.031, 2.378, -14.852], [5.503, 0.872, -14.834], [5.54, 9.712, -14.841], [3.253, 4.992, -14.701], [7.075, 3.063, -14.823], [4.831, 7.058, -14.585], [2.753, 9.497, -14.318], [0.434, 10.042, -13.972], [1.557, 0.436, -13.51], [6.785, 6.194, -13.082], [3.914, 1.689, -12.945], [2.053, 3.737, -12.848], [5.73, 3.765, -12.751], [6.532, 8.908, -12.434], [4.377, 10.52, -12.358], [6.888, 0.35, -12.437], [3.706, 7.74, -12.201], [0.957, 7.838, -11.564], [0.135, 3.751, -11.432], [3.816, 3.939, -11.242], [2.088, 11.426, -10.954], [7.698, 9.819, -10.35], [7.7, 5.828, -10.306], [3.834, 9.466, -10.223], [0.045, 1.757, -10.25], [3.871, 5.97, -10.24], [3.84, 1.809, -10.202], [1.928, 5.799, -8.916], [5.788, 9.66, -8.87], [5.793, 5.797, -8.879], [5.806, 1.863, -8.85], [1.902, 9.56, -8.773], [1.936, 1.989, -8.776], [1.928, 11.564, -7.476], [5.784, 3.84, -7.541], [5.804, 7.718, -7.516], [5.788, 11.541, -7.469], [1.899, 7.663, -7.467], [1.915, 3.906, -7.484], [3.868, -0.002, -6.107], [3.869, 3.854, -6.136], [3.877, 7.712, -6.133], [-0.006, -0.001, -6.105], [-0.024, 3.856, -6.129], [-0.025, 7.708, -6.105], [3.854, 1.927, -4.769], [3.854, 5.781, -4.769], [3.854, 9.634, -4.769], [0.0, 1.927, -4.769], [0.0, 5.781, -4.769], [0.0, 9.634, -4.769], [5.781, 9.634, -3.406], [5.781, 1.927, -3.406], [5.781, 5.781, -3.406], [1.927, 9.634, -3.406], [1.927, 1.927, -3.406], [1.927, 5.781, -3.406], [5.781, 0.0, -2.044], [5.781, 3.854, -2.044], [5.781, 7.708, -2.044], [1.927, 0.0, -2.044], [1.927, 3.854, -2.044], [1.927, 7.708, -2.044], [0.0, 7.708, -0.681], [0.0, 0.0, -0.681], [0.0, 3.854, -0.681], [3.854, 7.708, -0.681], [3.854, 0.0, -0.681], [3.854, 3.854, -0.681], [0.0, 9.634, 0.681], [0.0, 1.927, 0.681], [0.0, 5.781, 0.681], [3.854, 9.634, 0.681], [3.854, 1.927, 0.681], [3.854, 5.781, 0.681], [1.927, 5.781, 2.044], [1.927, 9.634, 2.044], [1.927, 1.927, 2.044], [5.781, 5.781, 2.044], [5.781, 9.634, 2.044], [5.781, 1.927, 2.044], [1.927, 7.708, 3.406], [1.927, 0.0, 3.406], [1.927, 3.854, 3.406], [5.781, 7.708, 3.406], [5.781, 0.0, 3.406], [5.781, 3.854, 3.406], [3.854, 3.854, 4.769], [3.854, 7.708, 4.769], [3.854, 0.0, 4.769], [7.708, 3.854, 4.769], [7.708, 7.708, 4.769], [7.708, 0.0, 4.769], [3.844, 5.763, 6.136], [3.871, 9.626, 6.156], [3.858, 1.942, 6.126], [7.717, 5.78, 6.156], [7.69, 9.636, 6.12], [7.702, 1.93, 6.145], [1.94, 1.951, 7.456], [1.896, 9.555, 7.447], [5.768, 1.954, 7.483], [5.763, 5.826, 7.478], [1.946, 5.835, 7.525], [5.814, 9.564, 7.528], [1.982, 11.526, 8.787], [5.759, 0.014, 8.856], [1.79, 3.854, 8.9], [1.977, 7.73, 8.912], [5.815, 7.649, 8.945], [5.76, 3.906, 8.931], [0.049, 11.544, 10.18], [3.897, 8.335, 10.225], [3.768, 3.925, 10.237], [3.803, 11.002, 10.283], [0.084, 7.371, 10.321], [7.586, 3.831, 10.504], [1.991, 1.871, 10.737], [5.563, 1.754, 10.873], [7.583, 9.549, 11.342], [2.992, 5.85, 11.609], [0.697, 5.576, 11.963], [5.649, 5.698, 12.035], [3.615, 0.414, 12.559], [5.335, 9.875, 12.566], [3.741, 7.738, 12.593], [3.554, 3.701, 12.684], [0.773, 11.32, 12.994], [0.75, 8.02, 13.198], [7.384, 2.997, 13.203], [5.92, 0.764, 13.314], [2.138, 2.033, 13.424], [2.879, 9.702, 13.624], [5.887, 7.639, 13.664], [2.444, 5.905, 13.831], [5.276, 4.153, 14.202], [4.247, 1.961, 15.087], [6.836, 5.919, 15.312], [3.973, 7.882, 15.412], [6.636, 8.841, 15.52], [1.497, 1.191, 15.568], [1.677, 3.952, 15.486], [4.11, 10.639, 15.504], [6.716, 0.088, 15.715], [1.478, 9.812, 15.837], [4.042, 5.147, 15.841], [1.563, 6.83, 15.912], [6.781, 3.066, 15.886], [0.321, 2.085, 17.933], [0.152, 7.837, 17.933], [5.408, 4.138, 17.926], [2.883, 0.207, 17.788], [5.329, 9.789, 17.86], [2.786, 5.885, 18.05], [2.983, 2.946, 17.514], [2.82, 8.64, 17.848], [0.25, 4.967, 17.644], [5.356, 1.392, 17.621], [0.288, 10.716, 18.052], [5.307, 6.909, 17.597], [6.66, 0.177, 20.068], [6.737, 5.939, 20.196], [4.062, 2.166, 19.947], [1.644, 9.787, 20.221], [4.202, 7.804, 20.117], [1.489, 3.984, 20.081], [1.641, 0.972, 20.271], [1.552, 7.047, 20.342], [6.512, 3.199, 20.374], [4.065, 10.96, 20.268], [6.792, 8.818, 20.304], [4.146, 4.928, 20.444]]}, "structure_relaxed_in_r2scan": {"lattice_angstrom": [[7.707, 0.0, 0.0], [0.0, 11.561, 0.0], [-1.221, -2.075, 39.503]], "species": ["Cu", "Cu", "Cu", "Cu", "Cu", "Sc", "Cu", "Sc", "Sc", "Sc", "Sc", "Sc", "Cu", "Cu", "P", "Cu", "P", "Sc", "Sc", "Sc", "P", "Ga", "Cu", "P", "Sc", "Sc", "P", "P", "Ga", "Ga", "Sc", "Sc", "Ga", "Ga", "Ga", "Sc", "P", "P", "P", "P", "P", "P", "Ga", "Ga", "Ga", "Ga", "Ga", "Ga", "P", "P", "P", "P", "P", "P", "Ga", "Ga", "Ga", "Ga", "Ga", "Ga", "P", "P", "P", "P", "P", "P", "Ga", "Ga", "Ga", "Ga", "Ga", "Ga", "P", "P", "P", "P", "P", "P", "Ga", "Ga", "Ga", "Ga", "Ga", "Ga", "P", "P", "P", "P", "P", "P", "Ga", "Ga", "Ga", "Ga", "Ga", "Ga", "P", "P", "P", "P", "P", "P", "Ga", "Ga", "Ga", "Ga", "Ga", "Ga", "P", "P", "P", "P", "P", "P", "Ga", "Ga", "Ga", "Ga", "Ga", "Ga", "P", "P", "P", "P", "P", "P", "Ga", "Ga", "Ga", "Ga", "Ga", "Ga", "Sc", "Sc", "P", "P", "Cu", "Sc", "Cu", "Sc", "Cu", "Cu", "Sc", "Sc", "Sc", "P", "P", "P", "P", "Cu", "P", "Sc", "Sc", "Sc", "Cu", "Cu", "Sc", "Cu", "Sc", "Sc", "Cu", "Cu", "Cu", "Sc", "Sc", "Sc", "Sc", "Sc", "Sc", "Cu", "Cu", "Cu", "Cu", "Cu", "Cu", "Sc", "Sc", "Sc", "Sc", "Sc", "Sc", "Cu", "Cu", "Cu", "Cu", "Cu", "Cu"], "cartesian_positions_angstrom": [[3.998, 5.015, -17.363], [6.481, 3.318, -17.47], [6.567, 9.03, -17.221], [4.129, 10.52, -17.161], [1.323, 6.804, -17.248], [1.405, 4.084, -17.121], [1.505, 1.355, -17.142], [6.623, 0.388, -17.111], [1.444, 10.014, -16.874], [3.801, 7.856, -16.909], [4.077, 2.324, -16.802], [6.403, 6.12, -16.689], [3.118, 0.224, -15.325], [0.581, 8.022, -15.253], [0.696, 5.687, -15.111], [1.932, 2.376, -14.826], [5.47, 0.842, -14.846], [5.563, 9.692, -14.849], [3.25, 4.979, -14.718], [6.928, 3.087, -14.894], [4.853, 7.028, -14.597], [2.762, 9.422, -14.41], [0.454, 10.06, -14.055], [1.602, 0.406, -13.501], [6.83, 6.207, -13.139], [3.919, 1.72, -13.003], [2.056, 3.761, -12.843], [5.75, 3.804, -12.728], [6.55, 8.957, -12.443], [4.379, 10.544, -12.383], [6.953, 0.348, -12.476], [3.72, 7.745, -12.244], [0.933, 7.817, -11.562], [0.14, 3.781, -11.439], [3.826, 3.944, -11.253], [2.117, 11.471, -10.936], [7.698, 9.827, -10.362], [7.719, 5.834, -10.267], [3.833, 9.485, -10.24], [0.044, 1.787, -10.255], [3.873, 5.974, -10.237], [3.832, 1.835, -10.188], [1.943, 5.807, -8.903], [5.79, 9.655, -8.899], [5.797, 5.802, -8.89], [5.802, 1.865, -8.867], [1.9, 9.569, -8.802], [1.926, 2.005, -8.778], [1.93, 11.567, -7.486], [5.782, 3.843, -7.541], [5.802, 7.722, -7.512], [5.789, 11.54, -7.476], [1.906, 7.68, -7.464], [1.915, 3.914, -7.469], [3.863, -0.001, -6.127], [3.874, 3.852, -6.144], [3.877, 7.712, -6.143], [-0.001, -0.002, -6.124], [-0.029, 3.858, -6.137], [-0.023, 7.708, -6.117], [3.854, 1.927, -4.769], [3.854, 5.781, -4.769], [3.854, 9.634, -4.769], [0.0, 1.927, -4.769], [0.0, 5.781, -4.769], [0.0, 9.634, -4.769], [5.781, 9.634, -3.406], [5.781, 1.927, -3.406], [5.781, 5.781, -3.406], [1.927, 9.634, -3.406], [1.927, 1.927, -3.406], [1.927, 5.781, -3.406], [5.781, 0.0, -2.044], [5.781, 3.854, -2.044], [5.781, 7.708, -2.044], [1.927, 0.0, -2.044], [1.927, 3.854, -2.044], [1.927, 7.708, -2.044], [0.0, 7.708, -0.681], [0.0, 0.0, -0.681], [0.0, 3.854, -0.681], [3.854, 7.708, -0.681], [3.854, 0.0, -0.681], [3.854, 3.854, -0.681], [0.0, 9.634, 0.681], [0.0, 1.927, 0.681], [0.0, 5.781, 0.681], [3.854, 9.634, 0.681], [3.854, 1.927, 0.681], [3.854, 5.781, 0.681], [1.927, 5.781, 2.044], [1.927, 9.634, 2.044], [1.927, 1.927, 2.044], [5.781, 5.781, 2.044], [5.781, 9.634, 2.044], [5.781, 1.927, 2.044], [1.927, 7.708, 3.406], [1.927, 0.0, 3.406], [1.927, 3.854, 3.406], [5.781, 7.708, 3.406], [5.781, 0.0, 3.406], [5.781, 3.854, 3.406], [3.854, 3.854, 4.769], [3.854, 7.708, 4.769], [3.854, 0.0, 4.769], [7.708, 3.854, 4.769], [7.708, 7.708, 4.769], [7.708, 0.0, 4.769], [3.848, 5.769, 6.132], [3.877, 9.627, 6.15], [3.86, 1.937, 6.117], [7.724, 5.784, 6.155], [7.702, 9.637, 6.109], [7.703, 1.929, 6.132], [1.94, 1.951, 7.459], [1.906, 9.552, 7.46], [5.769, 1.942, 7.489], [5.767, 5.836, 7.491], [1.956, 5.836, 7.545], [5.825, 9.561, 7.529], [1.982, 11.535, 8.769], [5.763, 0.007, 8.86], [1.806, 3.844, 8.895], [1.987, 7.733, 8.932], [5.823, 7.665, 8.95], [5.757, 3.894, 8.888], [0.065, 11.55, 10.188], [3.914, 8.362, 10.268], [3.786, 3.954, 10.245], [3.796, 11.045, 10.277], [0.076, 7.386, 10.346], [7.583, 3.849, 10.461], [1.992, 1.882, 10.772], [5.578, 1.778, 10.874], [7.594, 9.562, 11.347], [2.981, 5.809, 11.653], [0.679, 5.59, 11.949], [5.639, 5.704, 12.06], [3.614, 0.383, 12.576], [5.37, 9.861, 12.604], [3.695, 7.747, 12.607], [3.565, 3.711, 12.735], [0.785, 11.329, 12.991], [0.739, 8.049, 13.233], [7.383, 3.032, 13.158], [5.918, 0.79, 13.272], [2.146, 2.025, 13.416], [2.9, 9.716, 13.637], [5.88, 7.636, 13.661], [2.384, 5.904, 13.83], [5.309, 4.137, 14.212], [4.223, 1.96, 15.127], [6.812, 5.922, 15.311], [3.96, 7.859, 15.423], [6.586, 8.895, 15.476], [1.475, 1.234, 15.551], [1.633, 3.968, 15.47], [4.143, 10.572, 15.562], [6.711, 0.086, 15.681], [1.464, 9.794, 15.836], [4.02, 5.123, 15.817], [1.548, 6.825, 15.915], [6.788, 3.032, 15.855], [0.308, 2.088, 17.93], [0.155, 7.815, 17.937], [5.392, 4.114, 17.883], [2.873, 0.208, 17.786], [5.332, 9.783, 17.867], [2.768, 5.884, 18.015], [2.974, 2.935, 17.461], [2.811, 8.625, 17.828], [0.233, 4.964, 17.596], [5.348, 1.388, 17.611], [0.304, 10.682, 18.1], [5.295, 6.892, 17.556], [6.656, 0.176, 20.076], [6.714, 5.902, 20.164], [4.037, 2.169, 19.976], [1.663, 9.778, 20.247], [4.19, 7.796, 20.131], [1.492, 3.994, 20.082], [1.626, 0.943, 20.289], [1.568, 7.032, 20.366], [6.503, 3.164, 20.38], [4.072, 10.984, 20.279], [6.796, 8.846, 20.313], [4.132, 4.939, 20.469]]}}], "notes_on_the_results": {"why_null": "Values of barrier_standard_error_eV, barrier_standard_error_is and rough_electron_barriers_at_the_semiconductors_upper_and_lower_faces_from_the_field_in_its_middle_eV that aren't known to be sound are left out.", "notes": ["in cells 1, 2, 3 and 4 the two interfaces together are rich in the semiconductor's anions, as the search could choose among a face's endings and add atoms; a real contact with fewer to draw on could have another barrier", "in cell 3 part of the thin contact has sheared or left its crystal's sites, and the interface energy includes what that gained", "in all of its cells the two crystals have mixed, so the interface isn't abrupt: the barrier there is that of the mixed layer found, and not of the contact's own crystal and face, and the interface energy includes the heat of that reaction, as far as this thin cell and short search let it go", "the search could add or remove atoms at the chemical potentials given, as if from a reservoir, and the interface energy includes what that gained; had the two crystals been their only source, with pure elements left over, the same cells would give −0.77 J/m², or less if those elements reacted in turn", "in cell 1 the thin contact has sheared, changed its structure or lost its order, as most atoms in its middle have left its crystal's sites, and the interface energy includes what that gained"]}, "run_times": ["structure search with the learned potential PET-MAD, 6 runs (124 to 187 atoms): 594 to 871 s each on 16 vCPUs (AMD EPYC).", "r²SCAN relaxation in our DFT code, 3 runs (124 to 187 atoms): 116 to 559 s each on 16 vCPUs (AMD EPYC, Intel Xeon).", "r²SCAN single point in our DFT code (124 atoms): 499 s on 16 vCPUs (AMD EPYC).", "r²SCAN single point in our DFT code, 2 runs (151 to 187 atoms): 177 to 246 s each on 16 vCPUs (AMD EPYC).", "structure search with the learned potential PET-MAD (182 atoms): 1,241 s on 16 vCPUs (AMD EPYC).", "r²SCAN relaxation of a contact's cell in our DFT code (182 atoms): 443 s on 32 vCPUs (Intel Xeon).", "r²SCAN single point of a contact's cell in our DFT code (182 atoms): 403 s on 32 vCPUs (Intel Xeon).", "r²SCAN single point of the bulk semiconductor in our DFT code (2 atoms): 7 s on 16 vCPUs (Intel Xeon).", "r²SCAN single points of the bulk references in our DFT code, 5 runs (1 to 4 atoms): 4 to 11 s each on 8 vCPUs (AMD EPYC, Intel Xeon).", "r²SCAN single points of the bulk references in our DFT code (2 atoms): 3 s on 16 vCPUs (AMD EPYC)."]}